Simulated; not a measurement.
{"formula": "SmRhH6", "space_group": "R-3m", "property": "orbital make-up of the electronic states", "method": {"name": "r²SCAN, with Löwdin's projections of the states", "program": "our DFT code", "known_error": "In our tests on 61 crystals, our DFT code and VASP agreed within 0.05 eV on a centre and 1 point on a share nine times in ten, but another choice of orbitals often changes a share by 10 to 60% of itself, and typically moves a centre by 0.1 eV, or by 0.3 for an early metal's d and 0.7 for a metal's p."}, "notes": ["Our DFT code projects the states on free atoms' orbitals, made orthogonal by Löwdin's method, and our own script averages over energy, so counts and shares are approximate.", "A shell's centre is the mean energy of the middle 80% of its filled states, over all its element's atoms, and its marks are the means around their 10% and 90% points. Its count includes its share of the bonds, so a formally empty shell has one too.", "Energies are from the valence-band top, and states are counted down to −12 eV, or −17 for Sm 5d. A shell may have gaps between its marks, so its centre is a mean and needn't be a level. Weight in a distant band can pull a mark far out, and the centre too.", "The shares of the highest filled and the lowest empty state are means over any states that are degenerate with them. Those within 0.3 eV can differ, since a flatter band nearby can outweigh that state.", "The rest of the states lies in shells that aren't named, such as most elements' outer s, or in no orbital, as between the atoms. Most metals' empty p shells aren't projected on, so their neighbours' counts and shares take in part of that weight.", "The d shell of Sm is wide enough to take in part of the neighbours' states, so its weight in the filled states can be too high.", "The remaining notes are on the crystal's structure and ground state.", "Sm is calculated as trivalent, with its 4f electrons held in the core, so their moment and levels are left out. Its PAW file is pslibrary's, regenerated with an added f projector that was set by agreement with VASP.", "Sm's empty 4f level may really lie below the conduction band, and narrow the gap.", "The gap in r²SCAN is typically 20 to 30% too narrow, by our tests."], "values": {"filled_shells": {"Sm 5d": {"electrons_per_atom": 1.8, "centre_eV": -3.3, "lower_mark_eV": -6.0, "upper_mark_eV": -1.6}, "Rh 4d": {"electrons_per_atom": 8.2, "centre_eV": -2.74, "lower_mark_eV": -5.7, "upper_mark_eV": -1.5}, "H 1s": {"electrons_per_atom": 1.1, "centre_eV": -3.8, "lower_mark_eV": -6.5, "upper_mark_eV": -1.3}}, "shares_within_0.3_eV_of_the_valence_band_top_percent": {"H 1s": 88, "Rh 4d": 4, "Sm 5d": 4, "the rest": 4}, "shares_within_0.3_eV_of_the_conduction_band_bottom_percent": {"Sm 5d": 43, "Rh 4d": 41, "H 1s": 14, "the rest": 2}, "shares_of_the_highest_filled_state_percent": {"H 1s": 96, "the rest": 4}, "shares_of_the_lowest_empty_state_percent": {"Rh 4d": 47, "Sm 5d": 41, "H 1s": 10, "the rest": 1}}, "structure": {"cell": {"a": 4.505, "c": 11.689}, "sites": [["Sm", "3a", 0, 0, 0], ["Rh", "3b", 0, 0, 0.5], ["H", "18h", 0.1594, 0.8406, 0.2444]], "relaxed_in": "r²SCAN", "starting_structure": "a calculated one from the Alexandria database"}, "ground_state": {"method": "r²SCAN", "program": "our DFT code", "energy_above_hull_meV_per_atom": 0, "magnetic_order_without_4f_moments": "none"}, "run_times": {"this_property": ["Our DFT code, r²SCAN single point with density of states (8 atoms, 7×7×7 k-mesh, 15×15×15 k-mesh for the density of states): 8 s on 16 vCPUs (Intel Xeon)."]}}